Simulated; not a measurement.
{"formula": "Sc3Zr2Bi3", "space_group": "P6_3/mcm", "property": "optical response and colour of a metal", "method": {"name": "r²SCAN", "program": "dft", "known_error": "In our tests on 21 metals, its reflectance near 633 nm missed the measured one by 4 percentage points in the median, but by 19 to 28 in copper, TiN and AuAl₂, and in an earlier test by 38 in VN."}, "notes": ["The spectrum is that of independent particles, without local fields or spin–orbit coupling. The free electrons' damping isn't calculated, but taken as 0.1 eV. The transitions between bands are smeared by 0.1 eV, and their lifetimes, which would smooth peaks and dips, are left out.", "A reflectance is a flat surface's at normal incidence, and the colour is that of its mirror reflection in daylight. They and ε are means over polarisations. The film is free-standing and has that mean ε, and the sunlight is AM1.5G. The sphere is far smaller than the wavelength, and a value for a range is a mean over photon energy. The dip is the lowest clear local minimum from 390 to 750 nm, and its place is only rough.", "The lowest plasmon is taken as the first energy at which ε₁ rises through zero with an ε₂ under 2, or under 5 if that zero is sharp. The strongest peak of energy loss can lie far higher. Over 8 eV ε₁ often grazes zero, so the plasmon can be many eV wide, and another zero could have counted. Its energy hasn't been tested against measurement."], "values": {"unscreened_plasma_energy_of_free_electrons_eV": 2.88, "least_unscreened_plasma_energy_over_polarisations_eV": 2.36, "polarisation_of_plasmon_and_onset": "along c", "lowest_plasmon_eV": 16.19, "interband_onset_eV": null, "reflectance_percent": {"450 nm": 40, "550 nm": 43, "633 nm": 43, "650 nm": 43}, "permittivity_at_633_nm": {"ε1": 4.9, "ε2": 14}, "dip_in_reflectance": {"wavelength_nm": 410, "reflectance_percent": 38}, "interband_ε2": {"0.5 eV": 37, "0.75 eV": 28, "1 eV": 32, "1.25 eV": 24, "1.5 eV": 16, "2 eV": 13, "3 eV": 11, "5 eV": 12}, "colour_CIELAB": {"L*": 71, "a*": 0, "b*": 3, "C*": 3}, "sunlight_absorbed_by_an_opaque_piece_percent": 51, "daylight_through_a_10_nm_film_percent": 32, "width_of_hyperbolic_range_eV": 0.0, "absorption_of_a_small_sphere_in_water_um2_per_um3": {"400 to 700 nm": 14, "700 to 1350 nm": 7.2}, "mean_interband_ε2_from_800_to_2500_nm": 26}, "structure": {"cell": {"a": 8.695, "c": 5.924}, "sites": [["Sc", "6g", 0.2564, 0, 0.25], ["Zr", "4d", "1/3", "2/3", 0], ["Bi", "6g", 0.6195, 0, 0.25]], "relaxed_in": "r²SCAN", "starting_structure": "a calculated one from the Alexandria database"}, "ground_state": {"method": "r²SCAN", "program": "dft", "energy_above_hull_meV_per_atom": 36, "magnetic_order": "none"}, "notes_on_the_results": {"notes": ["The free electrons' plasma energy is 2.88 eV (2.4 across c and 3.7 along c). The plasmon is given for light polarised along c, where the crystal conducts best. That polarisation's ε₁ first rises through zero at 0.93 eV, but with an ε₂ of 23 that is too damped to count as a plasmon. The lowest zero that is sharp, or has little loss, is the plasmon at 16.19 eV.", "Up to 8 eV, the mean ε₂ of the transitions between bands has a local peak of 15 at 4.6 eV. For light polarised along c, the ε₂ of the transitions between bands is already over 1 at 0.3 eV, the lowest energy that is looked at, so no onset is given. A clear window, in which it stays under 1 just above the plasmon, is looked for only where the plasmon lies under 5 eV.", "The absorption of a small sphere of it in water has no strong, clear peak between 0.5 and 5 eV, but rises to 42 μm² per μm³ by 5 eV. The sphere's plasmon needs ε₁ near −3.5 and a small ε₂.", "From 3.79 eV to 5.05 eV, ε₁ is negative for one polarisation and positive for another, and that is the widest of several such stretches. But to count as hyperbolic it has to be larger in size than ε₂ in both, and no such range is 0.05 eV wide. Within that stretch it comes nearest at 4.16 eV, where ε is 6.3 + 13i across c and −3.6 + 13i along c."]}, "run_times": {"this_property": ["r²SCAN single point with independent-particle optics (16 atoms, 200 k-points, 261 bands, k·p interpolation between the k-points): 3.7 min on 4 vCPUs (AMD EPYC)."]}}